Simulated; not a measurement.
{"formula": "Y4Ag3", "space_group": "I4/mmm", "property": "optical response and colour of a metal", "method": {"name": "r²SCAN", "program": "dft", "known_error": "In our tests on 21 metals, its reflectance near 633 nm missed the measured one by 4 percentage points in the median, but by 19 to 28 in copper, TiN and AuAl₂, and in an earlier test by 38 in VN."}, "notes": ["The spectrum is that of independent particles, without local fields or spin–orbit coupling. The free electrons' damping isn't calculated, but taken as 0.1 eV. The transitions between bands are smeared by 0.1 eV, and their lifetimes, which would smooth peaks and dips, are left out.", "A reflectance is a flat surface's at normal incidence, and the colour is that of its mirror reflection in daylight. They and ε are means over polarisations. The film is free-standing and has that mean ε, and the sunlight is AM1.5G. The sphere is far smaller than the wavelength, and a value for a range is a mean over photon energy. The dip is the lowest clear local minimum from 390 to 750 nm, and its place is only rough.", "r²SCAN puts the filled d bands of Ag too high, so any transitions from them begin too low, in a true metal by some tenths of an eV. These are the figures of the magnetic order that is given, and can change much with that order. The plasma energy and colour can be far off if the moments are false.", "The lowest plasmon is taken as the first energy at which ε₁ rises through zero with an ε₂ under 2, or under 5 if that zero is sharp. The strongest peak of energy loss can lie far higher. Over 8 eV ε₁ often grazes zero, so the plasmon can be many eV wide, and another zero could have counted. Its energy hasn't been tested against measurement.", "The remaining notes are on the crystal's structure and ground state.", "r²SCAN can give a metal moments that are too large, or that the real one lacks, and can choose the wrong order."], "caution": "The crystal's structure or ground state is in some doubt; see the notes after the results.", "structure": {"cell": {"a": 3.684, "c": 26.304}, "sites": [["Y", "4e", 0, 0, 0.1613], ["Y", "4e", 0, 0, 0.4318], ["Ag", "2a", 0, 0, 0], ["Ag", "4e", 0, 0, 0.278]], "relaxed_in": "r²SCAN", "starting_structure": "a calculated one from the Alexandria database"}, "values": {"unscreened_plasma_energy_of_free_electrons_eV": 3.21, "least_unscreened_plasma_energy_over_polarisations_eV": 2.18, "polarisation_of_plasmon_and_onset": "across c", "lowest_plasmon_eV": 11.42, "interband_onset_eV": null, "reflectance_percent": {"450 nm": 52, "550 nm": 48, "633 nm": 47, "650 nm": 47}, "permittivity_at_633_nm": {"ε1": 0.87, "ε2": 14}, "dip_in_reflectance": {"wavelength_nm": 520, "reflectance_percent": 46}, "interband_ε2": {"0.5 eV": 37, "0.75 eV": 24, "1 eV": 22, "1.25 eV": 22, "1.5 eV": 20, "2 eV": 14, "3 eV": 10, "5 eV": 4.6}, "colour_CIELAB": {"L*": 74, "a*": 2, "b*": -4, "C*": 4}, "sunlight_absorbed_by_an_opaque_piece_percent": 47, "daylight_through_a_10_nm_film_percent": 31, "width_of_hyperbolic_range_eV": 0.0, "absorption_of_a_small_sphere_in_water_um2_per_um3": {"400 to 700 nm": 19, "700 to 1350 nm": 7.1}, "mean_interband_ε2_from_800_to_2500_nm": 24}, "ground_state": {"method": "r²SCAN", "program": "dft", "energy_above_hull_meV_per_atom": 70, "magnetic_order": "ferromagnetic", "kind_of_order_is_decided_in_this_method": false}, "notes_on_the_results": {"notes": ["The free electrons' plasma energy is 3.21 eV (3.6 across c and 2.2 along c). The plasmon is given for light polarised across c, where the crystal conducts best. That polarisation's ε₁ first rises through zero at 1.14 eV, but with an ε₂ of 21 that is too damped to count as a plasmon. The lowest zero that is sharp, or has little loss, is the plasmon at 11.42 eV.", "Up to 8 eV, the mean ε₂ of the transitions between bands has a local peak of 5.3 at 7.1 eV. For light polarised across c, the ε₂ of the transitions between bands is already over 1 at 0.3 eV, the lowest energy that is looked at, so no onset is given. A clear window, in which it stays under 1 just above the plasmon, is looked for only where the plasmon lies under 5 eV.", "At 633 nm, by axis, ε is 2.0 + 13i across c and −1.4 + 17i along c. Depending on the polarisation, it reflects 44% across c and 52% along c, a contrast of 9 points by the unrounded values.", "The absorption of a small sphere of it in water has no strong, clear peak between 0.5 and 5 eV, but rises to 74 μm² per μm³ by 5 eV. The sphere's plasmon needs ε₁ near −3.5 and a small ε₂.", "From 1.82 eV to 2.59 eV, ε₁ is negative for one polarisation and positive for another, and that is the widest of several such stretches. But to count as hyperbolic it has to be larger in size than ε₂ in both, and no such range is 0.05 eV wide. Within that stretch it comes nearest at 2.33 eV, where ε is 1.1 + 13i across c and −1.2 + 14i along c.", "The remaining notes are on the crystal's structure and ground state.", "The magnetic order is undecided, since the lowest states are too close to rank with confidence."]}, "run_times": {"this_property": ["r²SCAN single point with independent-particle optics (7 atoms, 484 k-points, 242-point k-mesh for the optics, 124 bands, k·p interpolation between the k-points, spin-polarised): 85 s on 4 vCPUs (AMD EPYC)."]}}